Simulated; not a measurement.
{"formula": "Sr2Sn", "space_group": "Pnma", "property": "point defect", "of": {"defect": "Li on Sr's site", "site": ["Sr", "4c", 0.1544, 0.25, 0.5745]}, "method": {"name": "r²SCAN supercell at one k-point, searched from several starting structures in PBEsol, corrected for its size, and set against HSE06's band edges", "program": "VASP 6.6.1, with our DFT code for the band edges and the permittivity, and pydefect 0.10.1 for the correction", "known_error": "Twenty-four acceptors' levels were 0.26 eV from measured ones on average, and mostly too deep; formation energies were 0.5 eV off for Schottky and Frenkel pairs, nearly all in halides, and a like calculation of neutral oxygen vacancies was 0.8 eV off."}, "notes": ["Only the nearest neighbours are listed, so longer bonds may be left out."], "caution": "Some of these results are doubtful; see the notes after them.", "structure": {"cell": {"a": 8.462, "b": 5.377, "c": 10.102}, "sites": [["Sr", "4c", 0.0205, 0.25, 0.1793], ["Sr", "4c", 0.1544, 0.25, 0.5745], ["Sn", "4c", 0.2518, 0.25, 0.8941]], "relaxed_in": "r²SCAN", "starting_structure": "a measured one from the Crystallography Open Database"}, "values": {"host_band_gap_eV": 0.59, "stable_charges": [0, -1], "transition_levels": [{"charges": "0/-1", "above_valence_band_eV": 0.01, "below_conduction_band_eV": 0.58, "kind": "shallow acceptor"}], "formation_energy_with_fermi_level_at_valence_band_top_eV": {"0": 0.67, "-1": 0.68}, "formation_energy_with_fermi_level_in_mid_gap_eV": 0.38, "growth_for_these_energies": {"favours_the_defect": "most", "chemical_potentials_from_elements_at_0_K_eV": {"Li": -0.3, "Sr": -0.65}, "in_equilibrium_with": ["solid LiSr₃Sn₃ from Alexandria", "solid Li₂SrSn from the Materials Project"]}}, "ground_state": {"method": "r²SCAN", "program": "our DFT code", "energy_above_hull_meV_per_atom": 0, "magnetic_order": "none"}, "notes_on_the_results": {"notes": ["Charges from +1 to −1 were calculated, in a supercell of 48 atoms whose images lie 13.2 Å apart. There, at one mean-value k-point, away from Γ, VASP relaxed nine defect structures with PBEsol, and then, with r²SCAN, the best at each charge that the defect held. A relaxation stops, often at its first step in the second functional, once it is predicted to gain under 4 meV more in the first or 8 meV in the second, and that gain is counted. One that runs out of steps may have up to 50 meV left. The size correction (after Kumagai and Oba) uses a static permittivity of 21 to 25 by axis, from our DFT code's perturbation theory with r²SCAN. That functional gives this crystal a direct gap of only 0.52 eV, so the permittivity is a rough one, from a coarse k-mesh that avoids the points of high symmetry. Of two sites it is on the one that is lowest at a charge of −1, by 0.30 eV in PBEsol. Its other charges were started only there, and on another site its levels may differ.", "Aligned by the mean electrostatic potential, HSE06's valence-band top lies 0.10 eV below r²SCAN's, and its conduction-band bottom 0.03 eV below r²SCAN's, whose gap is 0.52 eV with the supercell's settings. These values leave out spin–orbit coupling, which narrows the ground state's gap by 0.02 eV. Unless it is said below, a deep level stays put while those edges move, so its depth changes by that edge's shift.", "The level (0/−1) is shallow: no deeper state of its hole was found by a search that began in PBEsol, and a hydrogen-like model with a calculated band mass of 0.4 free-electron masses binds it by roughly 0.011 eV.", "At a charge of −1, it has 4 Sn at 3.22 to 3.34 Å and 8 Sr at 3.74 to 3.93 Å, where Sr had 4 Sn at 3.33 to 3.42 Å and 7 Sr at 3.95 to 4.04 Å.", "The remaining notes are on the crystal's structure and ground state.", "Learned potentials relaxed some other structures of this formula and put them higher, and DFT didn't calculate them, so one may still be lower.", "At its size, the gap in r²SCAN is typically 20 to 40% too narrow, by our tests, and can be under half the real one."]}, "run_times": {"this_property": ["Our DFT code, r²SCAN single point, 2 runs (12 atoms): 14 s (24 k-points) and 25 s (90 k-points) on 4 vCPUs (Intel Xeon).", "Our DFT code, HSE06 single point with band energies (12 atoms, 32 k-points, bands at 2 k-points): 91 s on 32 vCPUs (AMD EPYC).", "Our DFT code, r²SCAN single point with band energies (12 atoms, 54 k-points, bands at 4 k-points): 20 s on 4 vCPUs (Intel Xeon).", "Our DFT code, r²SCAN DFPT permittivity and Born charges with their ground state (12 atoms, 24 k-points): 2.7 min on 16 vCPUs (AMD EPYC).", "Our DFT code, r²SCAN DFPT Γ-point phonons with their ground state (12 atoms, 24 k-points): 6.1 min on 16 vCPUs (AMD EPYC).", "pydefect, finite-size charge corrections, 8 runs: 2 to 3 s each on 4 vCPUs (AMD EPYC), summing to 20 s.", "Its runs, timed or not, include those on the perfect crystal, and any on an element, but not those behind its hull of competing phases."]}}